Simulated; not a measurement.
{"formula": "Hf2ON2", "space_group": "I4/mmm", "property": "phonon spectrum", "method": {"name": "harmonic phonons by finite displacements in r²SCAN", "program": "The DFT code for the forces and phonopy 4.13 for the interpolation, with our own scripts for the force constants and sums", "known_error": "In our tests of r²SCAN on insulators without moments, the highest optical frequency at Γ, without any longitudinal shift, was typically 1.3% from the measured one (91 crystals) and the entropy at 298 K 1.2% (62), with nine in ten within about 6 and 4%, but one soft polar mode was 30% too low."}, "notes": ["The force constants are from frozen waves at 10 distinct wavevectors, on a superlattice that is at least 11 Å across.", "The LO–TO splitting is from Born charges and ε∞ found by perturbation theory with r²SCAN.", "The optical frequencies at Γ are without the shift of the longitudinal modes.", "The sums over the modes are given whether or not the crystal survives to each temperature, and leave out anharmonicity and thermal expansion.", "An instability between the calculated wavevectors could be missed, as could a weak one to a uniform strain.", "The Debye temperature is that of a Debye spectrum with the same mean frequency, and can lie far from the usual one, which rests on the sound waves.", "The dispersion's lines are in the reciprocal axes of the conventional cell, and run from Γ up to the wave that doubles the primitive cell. A point with * is interpolated, which is least sure for the lowest branches, and can make a real mode imaginary. At ζ = 0 the longitudinal modes have their shift for that direction.", "Wavevectors q are in the reciprocal axes of the conventional cell.", "The values leave out spin–orbit coupling.", "The remaining notes are on the crystal's structure and ground state.", "The gap in r²SCAN is typically 20 to 30% too narrow, by our tests."], "values": {"has_imaginary_modes": false, "highest_frequency_cm-1": 952, "optical_frequencies_at_gamma_cm-1": [170, 170, 181, 181, 263, 388, 441, 441, 518, 670, 670, 800], "highest_longitudinal_frequency_at_gamma_cm-1": 952, "frequencies_at_zone_boundary_cm-1": {"q = (0, 0, 1)": [36, 36, 136, 136, 159, 192, 209, 209, 384, 441, 441, 572, 670, 670, 951], "q = (1/2, 0, 1/2)": [59, 115, 137, 172, 172, 191, 244, 252, 418, 431, 586, 587, 664, 737, 843], "q = (1/2, 1/2, 0)": [87, 133, 142, 180, 193, 245, 252, 277, 329, 350, 521, 523, 705, 805, 858]}, "dispersion_cm-1": {"(ζ, 0, 0)": {"ζ = 0": [0, 0, 0, 170, 170, 181, 181, 263, 388, 441, 518, 670, 670, 729, 800], "ζ = 1/4*": [36, 75, 92, 162, 185, 195, 214, 258, 380, 481, 488, 652, 675, 739, 814], "ζ = 1/2": [84, 115, 126, 137, 191, 211, 230, 256, 412, 435, 587, 587, 664, 737, 843], "ζ = 3/4*": [90, 94, 132, 136, 172, 200, 203, 239, 367, 491, 509, 584, 652, 709, 896], "ζ = 1": [36, 36, 136, 136, 159, 192, 209, 209, 384, 441, 441, 572, 670, 670, 951]}, "(ζ, ζ, 0)": {"ζ = 0": [0, 0, 0, 170, 170, 181, 181, 263, 388, 441, 518, 670, 670, 729, 800], "ζ = 1/8*": [23, 30, 87, 168, 184, 187, 196, 261, 350, 474, 498, 654, 681, 743, 808], "ζ = 1/4": [58, 63, 144, 159, 197, 214, 229, 258, 321, 444, 507, 607, 696, 771, 828], "ζ = 3/8*": [79, 110, 145, 172, 196, 242, 245, 268, 335, 372, 521, 549, 704, 795, 849], "ζ = 1/2": [87, 133, 142, 180, 193, 245, 252, 277, 329, 350, 521, 523, 705, 805, 858]}, "(0, 0, ζ)": {"ζ = 0": [0, 0, 0, 170, 170, 181, 181, 263, 388, 441, 441, 562, 670, 670, 952], "ζ = 1/4*": [13, 13, 46, 161, 161, 189, 189, 257, 387, 441, 441, 564, 670, 670, 952], "ζ = 1/2": [25, 25, 91, 149, 149, 200, 200, 239, 386, 441, 441, 567, 670, 670, 951], "ζ = 3/4*": [33, 33, 132, 139, 139, 206, 206, 213, 384, 441, 441, 570, 670, 670, 951], "ζ = 1": [36, 36, 136, 136, 159, 192, 209, 209, 384, 441, 441, 572, 670, 670, 951]}}, "density_of_states": {"bin_width_cm-1": 50, "percent_of_modes": [2, 9, 12, 13, 14, 5, 3, 5, 3, 4, 6, 4, 3, 6, 4, 3, 3, 4, 1]}, "mean_frequency_cm-1": 368, "mean_frequency_by_element_cm-1": {"Hf": 176, "O": 387, "N": 551}, "debye_temperature_of_the_mean_frequency_K": 706, "widest_gap_cm-1": 36, "branch_groups": [{"branches": 8, "range_cm-1": [0, 277], "kinetic_energy_percent": {"Hf": 72, "O": 25}}, {"branches": 7, "range_cm-1": [313, 952], "kinetic_energy_percent": {"N": 82, "O": 14}}], "zero_point_energy_meV_per_atom": 68.5, "vibrational_free_energy_meV_per_atom": {"50 K": 68, "100 K": 66, "200 K": 56, "298 K": 37, "600 K": -53, "1000 K": -229}, "vibrational_entropy_J_per_K_mol_atoms": {"50 K": 1.8, "100 K": 6.0, "200 K": 14.3, "298 K": 21.1, "600 K": 35.8, "1000 K": 47.8}, "isochoric_heat_capacity_J_per_K_mol_atoms": {"50 K": 3.6, "100 K": 8.9, "200 K": 15.1, "298 K": 18.7, "600 K": 22.9, "1000 K": 24.1}, "isochoric_specific_heat_at_298_K_J_per_g_K": 0.233, "mean_on_site_force_constant_N_per_m": {"Hf": 436, "O": 224, "N": 274}, "rms_displacement_along_one_axis_at_298_K_Å": {"Hf": 0.064, "O": 0.12, "N": 0.077}, "rms_displacement_along_one_axis_at_0_K_Å": {"Hf": 0.027, "O": 0.068, "N": 0.052}, "rms_displacement_by_axis_at_298_K_Å": {"Hf": {"c": 0.067, "perpendicular to c": 0.062}, "O": {"c": 0.073, "perpendicular to c": 0.137}, "N": {"c": 0.096, "perpendicular to c": 0.066}}}, "structure": {"cell": {"a": 3.991, "c": 10.852}, "sites": [["Hf", "4e", 0, 0, 0.179], ["O", "2a", 0, 0, 0], ["N", "4d", 0, 0.5, 0.25]], "relaxed_in": "r²SCAN", "starting_structure": "a calculated one from the Open Quantum Materials Database"}, "ground_state": {"method": "r²SCAN", "program": "dft", "energy_above_hull_meV_per_atom": 46, "magnetic_order": "none"}, "notes_on_the_results": {"notes": ["The zone's boundary is listed only where a wave doubles the cell. The softest mode there has 92% of its kinetic energy on Hf, and moves the atoms mostly perpendicular to c.", "The remaining notes are on the crystal's structure and ground state.", "The crystal's relaxation began in space group C2/m with 5 atoms in the primitive cell, and ended within 0.03 Å of the higher symmetry of space group I4/mmm.", "The crystal lies 46 meV per atom above another structure of this formula, one from the Materials Project in space group P1."]}, "run_times": {"this_property": ["r²SCAN single point, 18 runs: from 7 s (5 atoms, 256 k-points) to 30 s (10 atoms, 128 k-points) on 4 vCPUs (AMD EPYC), summing to 7.0 min.", "r²SCAN single point, 18 runs (20 atoms, 64 k-points): 16 to 22 s each on 16 vCPUs (AMD EPYC), summing to 5.5 min.", "r²SCAN DFPT permittivity and Born charges with their ground state (5 atoms, 192 k-points, 768-point k-mesh for the field's response in a reduced basis, 2,160-point k-mesh for the sum of the electric susceptibility): 5.5 min on 4 vCPUs (AMD EPYC).", "phonopy, phonon spectrum and thermal properties from given force constants (5 atoms): 2 s on 4 vCPUs (Intel Xeon).", "phonopy, phonon density of states from given force constants (5 atoms): 1 s on 4 vCPUs (Intel Xeon).", "phonopy, phonon dispersion from given force constants (5 atoms): 2 s on 4 vCPUs (Intel Xeon).", "Together these used 2.3 vCPU-hours."]}}